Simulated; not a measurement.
{"formula": "SrIrF6", "space_group": "R-3", "property": "Mössbauer parameters", "of": {"nucleus": "193Ir"}, "method": {"name": "r²SCAN", "program": "dft", "known_error": "These runs use the DFT code's usual PAW data, as the ground state did."}, "notes": ["The hyperfine field rests on the calculated magnetic order, leaves out its orbital and dipolar parts, which can be as large, and isn't given as a value. It has hardly been tested at this nucleus, and may be several times off.", "Spin–orbit coupling is left out, which can move the gradients at and beside Ir. In our tests it moved some heavy elements' by next to nothing, and Bi's in Bi₂Se₃ by over half.", "The gradients are those of the magnetic state, whose order, uneven filling of the orbitals or slight distortion can give a site a gradient or an asymmetry that the structure's symmetry forbids.", "The gradient at Ir depends on how its open d shell is filled, which spin–orbit coupling, left out here, can change. In our tests on four salts of Fe with nearly degenerate d orbitals, the splittings were mostly 1.6 to 3 times too large.", "The remaining notes are on the crystal's structure and ground state.", "The magnetic orders were compared without spin–orbit coupling, which is strong on Ir, and can change which is lowest.", "r²SCAN can choose the wrong magnetic order, or give one to a crystal that really has none."], "caution": "The crystal's structure or ground state is in some doubt; see the notes after the results.", "structure": {"cell": {"a": 5.365, "c": 15.367}, "sites": [["Sr", "3a", 0, 0, 0], ["Ir", "3b", 0, 0, 0.5], ["F", "18f", 0.0526, 0.3659, 0.2417]], "relaxed_in": "r²SCAN", "starting_structure": "a calculated one, made by putting other elements into a structure from the Materials Project or the Crystallography Open Database and relaxing it with the learned potential PET-OMat"}, "values": {"sites": {"Ir": {"isomer_shift_mm_per_s": -1.73, "quadrupole_splitting_mm_per_s": 7.12, "Vzz_1e21_V_per_m2": 46.2, "asymmetry": 0, "Vzz_axis": "along c", "contact_hyperfine_field_T": null}}}, "ground_state": {"method": "r²SCAN", "program": "dft", "energy_above_hull_meV_per_atom": 34, "magnetic_order": "ferromagnetic", "kind_of_order_is_decided_in_this_method": false}, "notes_on_the_results": {"notes": ["The parameters are for atoms at rest. Velocities are for the γ ray of 73 keV. The splitting has the sign of eQVzz, for the ground level's tabulated quadrupole moment Q of +751 mb (Stone, IAEA, INDC(NDS)-0833, 2021).", "At Ir the calculation gives a contact hyperfine field of −47.7 T, counted as positive along the crystal's net spin moment.", "By Löwdin's projections in the DFT code, Ir's d orbitals hold 6.70 electrons, and dxy + dx²−y² − (dxz + dyz)/2 − dz² is +0.64, with z along the axis of Vzz. These counts move charge from anions to cations, so they compare only between sites with like neighbours, and to about 0.03 electron. A positive imbalance makes Vzz more positive, but uneven p orbitals, which aren't counted, often outweigh it.", "The isomer shift is against Ir metal, from the density at the nucleus by a straight line that is fitted to the measured shifts of 7 sites. So few sites make the known error itself unsure, and five of them are complex ions, which we calculated in salts of our own choice.", "The remaining notes are on the crystal's structure and ground state.", "The crystal lies 34 meV per atom above another structure of this formula, one built by analogy with a form of BaIrF₆, in space group P-1.", "The magnetic order is undecided, since the lowest states are too close to rank with confidence.", "The gap depends on the order: in r²SCAN and on the same k-points, another state, with opposed spins and no net moment, has a gap that is 0.09 eV wider.", "Without a U, the gap in r²SCAN of a compound with moments on an open d shell can be several times too narrow.", "We don't give the band gap with spin–orbit coupling, which is in doubt."]}, "run_times": {"this_property": ["r²SCAN single point with electric field gradients (8 atoms, 400 k-points, spin-polarised): 69 s on 4 vCPUs (Intel Xeon).", "r²SCAN single point (8 atoms, 400 k-points, spin-polarised): 32 s on 4 vCPUs (AMD EPYC).", "Together these used 6.7 vCPU-minutes."]}}